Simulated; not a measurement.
{"formula": "K2HgBrCl3", "space_group": "R-3m", "property": "effective masses", "method": {"name": "r²SCAN+rVV10 without spin–orbit coupling or phonons, as the bare bands' conductivity masses, averaged over each edge's carriers at 300 K", "program": "The DFT code and BoltzTraP2 26.3.1", "known_error": "We have no test on bands as narrow as its holes', whose masses depend strongly on the functional, and whose real carriers often hop as small polarons, while in our tests the electrons' masses of 12 semiconductors were 8% off HSE06's."}, "notes": ["A carrier's mass is the harmonic mean over directions.", "The distance to the next band is the least at one k-point, among the states within 0.1 eV of the edge.", "Spin–orbit coupling on its heavy atoms can change the masses markedly.", "Spin–orbit coupling splits a degenerate valence top, and can make the holes' density-of-states mass lighter.", "The remaining notes are on the crystal's structure and ground state.", "The gap of a halide in r²SCAN+rVV10 is typically 25 to 35% too narrow, by our tests.", "With spin–orbit coupling a gap in r²SCAN+rVV10 is usually too narrow, so it needn't be nearer the real one than the gap without."], "structure": {"cell": {"a": 8.505, "c": 21.884}, "sites": [["K", "3a", 0, 0, 0], ["K", "9d", 0.5, 0, 0.5], ["Hg", "6c", 0, 0, 0.3814], ["Br", "6c", 0, 0, 0.2612], ["Cl", "18h", 0.163, 0.837, 0.582]], "relaxed_in": "r²SCAN+rVV10", "starting_structure": "a calculated one from the Alexandria database"}, "values": {"electron_mass_mₑ": 0.5, "electron_masses_by_direction_mₑ": {"in the ab plane": 0.51, "along c": 0.46}, "electron_density_of_states_mass_mₑ": 0.48, "effective_density_of_conduction_states_at_300_K_per_cm3": 8.4e+18, "conduction_bottom_at": "Γ", "distance_to_the_next_conduction_band_eV": 0.53, "hole_mass_mₑ": 3.9, "hole_masses_by_direction_mₑ": {"in the ab plane": 3.1, "along c": 8.5}, "hole_density_of_states_mass_mₑ": 5.6, "effective_density_of_valence_states_at_300_K_per_cm3": 3.3e+20, "valence_top_at": "Γ", "distance_to_the_next_valence_band_eV": 0.0}, "ground_state": {"method": "r²SCAN+rVV10", "program": "dft", "energy_above_hull_meV_per_atom": 74, "magnetic_order": "none"}, "notes_on_the_results": {"notes": ["Two bands meet at the valence top, to within 5 meV."]}, "run_times": {"this_property": ["r²SCAN+rVV10 single point with band energies (14 atoms, 3×3×3 k-mesh, bands at 19 k-points): 8 s on 4 vCPUs (AMD EPYC).", "r²SCAN+rVV10 single point with band energies, 4 runs (14 atoms, 3×3×3 k-mesh): from 6 s (bands at 114 k-points) to 14 s (bands at 320 k-points) on 16 vCPUs (AMD EPYC), summing to 42 s.", "BoltzTraP2, band interpolation and Boltzmann transport (14 atoms, 7 bands, 181 irreducible k-points): 3 s on 4 vCPUs (Intel Xeon).", "Together these used 12 vCPU-minutes."]}}